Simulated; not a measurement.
{"material": "amorphous Si₀.₉Ge₀.₁O₂ on InGaAs₂", "family": "amorphous insulators on silicon, germanium and other cubic channels", "design": {"channel": "InGaAs2", "host": "Si", "guest": "Ge", "share": 0.1, "nitrogen": 0}, "what": "one periodic stack of amorphous Si₀.₉Ge₀.₁O₂ and InGaAs₂(001), with two interfaces", "formula": "Ga24In24As40Ge5O118Si48", "method": "A stack is periodic, with two abrupt interfaces on InGaAs₂(001), and has no native oxide, interlayer, hydrogen or fixed charge. Both of the channel's faces end in Ga and In. The insulator has just enough extra anions to take the electrons of the faces' cut bonds. The channel is an unstrained, ordered cell of eight atoms, and not a random alloy. The insulator was melted and quenched between the faces by the learned potential PET-MAD, with every mass set to 25 u, under restraints that keep the channel whole, its back bonds free of anions, the anions apart and the film unpolarised. Then r²SCAN relaxed it for up to about eight steps at one k-point, with the channel's inner planes held, and lined up the two sides by the potentials at their atoms. The insulator's edges are medians over 6 cells of the glass alone, which PET-MAD quenched and r²SCAN relaxed. They are from PBE0 with 1/ε∞ of exact exchange, in one snapshot of PET-MAD's zero-point and 300 K vibrations. The channel's edges are HSE06's at r²SCAN's lattice, with the valence edge raised as spin–orbit coupling raises r²SCAN's. The code is our DFT code, but for the channel's lattice and spin–orbit shift and the glass's ε∞, which are VASP's.", "check_against_measurements": {"summary": "This method failed its check, against internal photoemission from one group on 12 channels and photoemission from seven groups on silicon. Between channels, a change in the insulator's conduction edge over the channel's valence edge was 0.68 eV off (root mean square), where 0.5 was allowed and predicting no change gives 0.70. A change of insulator was 0.69 eV off for electrons, against 0.64, and 0.87 for holes, against 0.92. Without silica, both were about twice as far off as predicting no change. Against internal photoemission, the conduction edges of insulators other than silica lay 0.5 eV too low on silicon, on average, and 0.5 eV too high on germanium. Barriers for holes were 0.7 eV too high on average, and Al₂O₃'s and HfO₂'s on silicon 0.9 to 2.3 eV too high. Nine of the alloy channels weren't compared, SiGe among them. The channel's gap, which the barrier for electrons subtracts, is unchecked, as are the density, the permittivity and the bonds.", "properties": {}}, "caveats": ["The potential feels no long-range field, and it sets where the ions near the interface end up, and so the interface's dipole. Melting eight pairs again in r²SCAN moved their mean barriers by up to 0.7 eV, and the standard errors leave that out.", "A stack has a gap if r²SCAN gives it over 0.3 eV at its one k-point. The others are averaged in, and the mean is unsound if they are the majority.", "By our own rule, a cell is partly crystallised if its cations' strongest Bragg peak is over half a perfect crystal's. Glassy ones have 0.15 to 0.4 of it, and some lie between.", "The hybrid's gaps of these glasses can miss those of real films by about 2 eV either way. Silica's is 9.9 eV against a measured 8.9 (Afanas'ev and Stesmans, 2000)."], "this_stack": {"electron_barrier_ev": 4.797, "hole_barrier_ev": 3.925, "r2scan_gap_at_one_k_point_ev": 0.034}, "mean_of_all_stacks": {"electron_barrier_ev": 4.297, "hole_barrier_ev": 4.426, "percent_with_a_gap": 50.0}, "partly_crystallised": false, "strongest_bragg_peak_of_the_cations": 0.175, "mean_atom_of_the_channel_faces": {"bonds_to_insulator_anions": 1.938, "bonds_to_insulator_cations": 0.062, "bonds_along_the_face": 0.0, "share_with_under_four_bonds": 0.188}, "largest_force_left_ev_angstrom": 0.029, "quench_ps": 13.8, "structure_from_learned_potential": {"lattice_angstrom": [[11.782, 0.0, 0.0], [0.0, 11.782, 0.0], [0.0, 0.0, 34.282]], "sites_fractional": [["Ga", 0.9989, 0.9813, 0.42], ["In", 0.2807, 0.2726, 0.4396], ["Ga", 0.9589, 0.4591, 0.4164], ["In", 0.2812, 0.7823, 0.4298], ["Ga", 0.5438, 0.0384, 0.4218], ["In", 0.7518, 0.2576, 0.4296], ["Ga", 0.5179, 0.5052, 0.4394], ["In", 0.7621, 0.7503, 0.4316], ["As", 0.1242, 0.3626, 0.3894], ["As", 0.394, 0.1452, 0.3866], ["As", 0.1234, 0.863, 0.3821], ["As", 0.3883, 0.6208, 0.3919], ["As", 0.6167, 0.3854, 0.3868], ["As", 0.8968, 0.1322, 0.3862], ["As", 0.6166, 0.8656, 0.388], ["As", 0.8889, 0.6297, 0.3836], ["Ga", 0.0064, 0.2487, 0.3429], ["In", 0.2576, 0.0086, 0.3449], ["Ga", 0.0023, 0.7485, 0.3403], ["In", 0.2497, 0.5012, 0.3461], ["Ga", 0.5064, 0.2606, 0.3426], ["In", 0.7542, 0.0034, 0.3472], ["Ga", 0.4986, 0.7449, 0.345], ["In", 0.7501, 0.5026, 0.3428], ["As", 0.1151, 0.125, 0.3007], ["As", 0.385, 0.375, 0.3007], ["As", 0.1151, 0.625, 0.3007], ["As", 0.385, 0.875, 0.3007], ["As", 0.6151, 0.125, 0.3007], ["As", 0.885, 0.375, 0.3007], ["As", 0.6151, 0.625, 0.3007], ["As", 0.885, 0.875, 0.3007], ["Ga", 0.0, 0.0, 0.2577], ["In", 0.25, 0.25, 0.2577], ["Ga", 0.0, 0.5, 0.2577], ["In", 0.25, 0.75, 0.2577], ["Ga", 0.5, 0.0, 0.2577], ["In", 0.75, 0.25, 0.2577], ["Ga", 0.5, 0.5, 0.2577], ["In", 0.75, 0.75, 0.2577], ["As", 0.1151, 0.375, 0.2148], ["As", 0.385, 0.125, 0.2148], ["As", 0.1151, 0.875, 0.2148], ["As", 0.385, 0.625, 0.2148], ["As", 0.6151, 0.375, 0.2148], ["As", 0.885, 0.125, 0.2148], ["As", 0.6151, 0.875, 0.2148], ["As", 0.885, 0.625, 0.2148], ["Ga", 0.0, 0.25, 0.1718], ["In", 0.25, 0.0, 0.1718], ["Ga", 0.0, 0.75, 0.1718], ["In", 0.25, 0.5, 0.1718], ["Ga", 0.5, 0.25, 0.1718], ["In", 0.75, 0.0, 0.1718], ["Ga", 0.5, 0.75, 0.1718], ["In", 0.75, 0.5, 0.1718], ["As", 0.1151, 0.125, 0.1289], ["As", 0.385, 0.375, 0.1289], ["As", 0.1151, 0.625, 0.1289], ["As", 0.385, 0.875, 0.1289], ["As", 0.6151, 0.125, 0.1289], ["As", 0.885, 0.375, 0.1289], ["As", 0.6151, 0.625, 0.1289], ["As", 0.885, 0.875, 0.1289], ["Ga", 0.0001, 0.0012, 0.0866], ["In", 0.2357, 0.2292, 0.0744], ["Ga", 0.9995, 0.503, 0.0889], ["In", 0.2509, 0.7496, 0.0851], ["Ga", 0.5032, 0.9964, 0.087], ["In", 0.7541, 0.2476, 0.0859], ["Ga", 0.4931, 0.511, 0.0888], ["In", 0.7394, 0.7598, 0.0856], ["As", 0.1102, 0.3925, 0.0436], ["As", 0.4005, 0.1149, 0.0421], ["As", 0.1424, 0.9063, 0.0485], ["As", 0.3929, 0.6391, 0.039], ["As", 0.618, 0.3918, 0.0509], ["As", 0.8828, 0.1225, 0.0405], ["As", 0.6038, 0.878, 0.0387], ["As", 0.8881, 0.6342, 0.0485], ["Ga", 0.0302, 0.2358, 0.0046], ["In", 0.26, 0.0371, 0.9865], ["Ga", 0.0219, 0.7677, 0.0205], ["In", 0.295, 0.4625, 0.01], ["Ga", 0.5099, 0.2619, 0.01], ["In", 0.7189, 0.0291, 0.9977], ["Ga", 0.438, 0.8144, 0.9912], ["In", 0.7622, 0.5015, 0.0091], ["O", 0.2955, 0.9969, 0.5912], ["O", 0.0224, 0.1431, 0.9017], ["O", 0.2977, 0.4294, 0.4679], ["O", 0.2043, 0.6883, 0.773], ["O", 0.2107, 0.8603, 0.8209], ["O", 0.4792, 0.8996, 0.622], ["O", 0.5821, 0.1206, 0.6972], ["O", 0.8054, 0.2038, 0.9288], ["O", 0.6678, 0.5985, 0.5981], ["Si", 0.2331, 0.7099, 0.5195], ["Si", 0.5863, 0.9427, 0.5121], ["O", 0.5499, 0.3502, 0.7986], ["O", 0.8909, 0.2991, 0.7258], ["O", 0.7455, 0.3422, 0.8379], ["Si", 0.9529, 0.8526, 0.9473], ["Si", 0.247, 0.4467, 0.5115], ["O", 0.0244, 0.9827, 0.81], ["O", 0.7124, 0.4742, 0.5211], ["Si", 0.8398, 0.9539, 0.4862], ["Ge", 0.8574, 0.2151, 0.7659], ["Si", 0.4406, 0.3738, 0.5726], ["O", 0.7747, 0.1938, 0.6728], ["Si", 0.1628, 0.4451, 0.6836], ["O", 0.8155, 0.9016, 0.7939], ["O", 0.8983, 0.0791, 0.7547], ["Si", 0.5338, 0.5999, 0.5917], ["Ge", 0.5259, 0.6934, 0.8189], ["Si", 0.7978, 0.6435, 0.5937], ["O", 0.057, 0.6422, 0.8667], ["O", 0.2556, 0.7837, 0.5588], ["O", 0.2044, 0.5774, 0.5228], ["Si", 0.9393, 0.242, 0.918], ["Si", 0.7677, 0.9402, 0.9009], ["O", 0.9264, 0.2634, 0.5312], ["Si", 0.283, 0.3694, 0.8754], ["Si", 0.6903, 0.0435, 0.5861], ["Si", 0.883, 0.3485, 0.8388], ["Si", 0.6294, 0.3688, 0.5114], ["O", 0.9324, 0.8866, 0.5129], ["Si", 0.1299, 0.1981, 0.6833], ["O", 0.9253, 0.8671, 0.993], ["O", 0.781, 0.3851, 0.9685], ["O", 0.9992, 0.29, 0.9569], ["Si", 0.6488, 0.2661, 0.8148], ["Ge", 0.9314, 0.5989, 0.8446], ["O", 0.349, 0.392, 0.8341], ["O", 0.3488, 0.713, 0.4921], ["Ge", 0.5972, 0.0189, 0.8396], ["O", 0.3836, 0.2856, 0.6028], ["O", 0.9999, 0.1725, 0.6715], ["O", 0.134, 0.3679, 0.5149], ["O", 0.466, 0.9654, 0.9686], ["O", 0.8283, 0.5888, 0.8812], ["O", 0.5305, 0.8197, 0.5142], ["O", 0.024, 0.6827, 0.7209], ["O", 0.8968, 0.3612, 0.6504], ["Si", 0.555, 0.6639, 0.9157], ["O", 0.8005, 0.6317, 0.4717], ["Si", 0.7868, 0.7666, 0.7884], ["Si", 0.7746, 0.8574, 0.6453], ["Si", 0.3635, 0.9685, 0.6308], ["O", 0.6845, 0.6506, 0.9331], ["Si", 0.1596, 0.9873, 0.8186], ["Si", 0.5044, 0.421, 0.9104], ["O", 0.3387, 0.9419, 0.4421], ["O", 0.7604, 0.9395, 0.6031], ["O", 0.066, 0.4984, 0.6551], ["Si", 0.7089, 0.2827, 0.9502], ["O", 0.287, 0.8331, 0.9732], ["O", 0.5096, 0.7813, 0.9388], ["Si", 0.3613, 0.021, 0.4797], ["O", 0.6318, 0.1095, 0.6222], ["O", 0.4055, 0.3521, 0.9873], ["O", 0.7108, 0.9155, 0.4944], ["Si", 0.325, 0.3002, 0.6454], ["O", 0.9313, 0.255, 0.8083], ["O", 0.4108, 0.7746, 0.8027], ["O", 0.5885, 0.175, 0.8429], ["Si", 0.45, 0.1472, 0.6929], ["O", 0.7127, 0.2119, 0.777], ["O", 0.6568, 0.7362, 0.8007], ["O", 0.6751, 0.1039, 0.4311], ["O", 0.4941, 0.6276, 0.5464], ["O", 0.8154, 0.6575, 0.547], ["O", 0.2742, 0.4251, 0.6559], ["O", 0.742, 0.9741, 0.6735], ["O", 0.8672, 0.3801, 0.4461], ["Si", 0.4857, 0.694, 0.5055], ["Si", 0.6842, 0.0942, 0.6665], ["O", 0.3139, 0.1471, 0.4794], ["Si", 0.1867, 0.6135, 0.8785], ["O", 0.7714, 0.1329, 0.5625], ["O", 0.1727, 0.1, 0.7126], ["O", 0.1573, 0.1565, 0.0174], ["Si", 0.9235, 0.779, 0.7185], ["O", 0.3806, 0.3634, 0.9091], ["Si", 0.0665, 0.9043, 0.5034], ["O", 0.5419, 0.4505, 0.8664], ["O", 0.0887, 0.8541, 0.9388], ["O", 0.6527, 0.7896, 0.6556], ["O", 0.9011, 0.7276, 0.9358], ["Si", 0.3147, 0.8305, 0.6948], ["O", 0.2941, 0.9148, 0.7316], ["O", 0.2061, 0.2579, 0.878], ["Si", 0.93, 0.9625, 0.7763], ["O", 0.6745, 0.949, 0.9397], ["O", 0.1799, 0.5248, 0.7211], ["O", 0.8818, 0.5456, 0.6099], ["O", 0.217, 0.2118, 0.6466], ["O", 0.5415, 0.6923, 0.8704], ["O", 0.448, 0.7971, 0.6895], ["O", 0.5949, 0.0067, 0.5529], ["O", 0.5499, 0.3909, 0.474], ["Si", 0.7951, 0.6932, 0.9086], ["O", 0.8888, 0.9514, 0.923], ["O", 0.0797, 0.9865, 0.4663], ["O", 0.2719, 0.6579, 0.8452], ["O", 0.3419, 0.4134, 0.543], ["O", 0.5456, 0.6347, 0.4688], ["Si", 0.5342, 0.9273, 0.9299], ["O", 0.7559, 0.8086, 0.8863], ["O", 0.418, 0.275, 0.6796], ["O", 0.2281, 0.0575, 0.7854], ["O", 0.4826, 0.4762, 0.5999], ["O", 0.6416, 0.1958, 0.9815], ["O", 0.4941, 0.5486, 0.9312], ["O", 0.8524, 0.0895, 0.4918], ["Si", 0.8919, 0.2559, 0.6802], ["Si", 0.4778, 0.4368, 0.8246], ["Si", 0.8169, 0.188, 0.523], ["O", 0.1296, 0.3236, 0.7031], ["O", 0.814, 0.7322, 0.7438], ["O", 0.18, 0.0449, 0.8602], ["O", 0.5506, 0.3289, 0.548], ["Si", 0.1606, 0.1351, 0.8949], ["Si", 0.9682, 0.4529, 0.6258], ["O", 0.138, 0.782, 0.4941], ["O", 0.2212, 0.6782, 0.9191], ["O", 0.7366, 0.0265, 0.8681], ["O", 0.9272, 0.3346, 0.8832], ["Si", 0.2748, 0.7459, 0.8085], ["O", 0.4839, 0.5591, 0.8034], ["O", 0.1176, 0.685, 0.9878], ["O", 0.4769, 0.6832, 0.6231], ["O", 0.511, 0.9713, 0.8877], ["O", 0.3871, 0.1175, 0.7338], ["O", 0.6013, 0.3388, 0.9278], ["Si", 0.5203, 0.7912, 0.6486], ["O", 0.3966, 0.0734, 0.6576], ["O", 0.9377, 0.5012, 0.5149], ["O", 0.8842, 0.7048, 0.8147], ["O", 0.9352, 0.4681, 0.8226], ["O", 0.8656, 0.9077, 0.4419], ["Si", 0.1807, 0.7594, 0.9546], ["O", 0.8266, 0.7564, 0.6152], ["O", 0.8798, 0.8204, 0.6773], ["O", 0.5075, 0.0188, 0.4806], ["O", 0.3337, 0.9543, 0.5192], ["Si", 0.8144, 0.5661, 0.5121], ["Ge", 0.0028, 0.3872, 0.5379], ["Si", 0.1564, 0.6572, 0.7296], ["O", 0.9835, 0.8811, 0.7434], ["O", 0.031, 0.3988, 0.5874], ["Si", 0.2521, 0.9242, 0.5552], ["O", 0.2268, 0.0985, 0.9334], ["O", 0.1233, 0.9551, 0.5428], ["O", 0.7155, 0.2606, 0.5006], ["Si", 0.27, 0.0481, 0.7408], ["O", 0.2031, 0.4789, 0.8847], ["O", 0.2366, 0.7217, 0.699], ["O", 0.2741, 0.8919, 0.655]]}, "structure_after_r2scan": {"lattice_angstrom": [[11.782, 0.0, 0.0], [0.0, 11.782, 0.0], [0.0, 0.0, 34.282]], "sites_fractional": [["Ga", 0.9966, 0.9761, 0.4204], ["In", 0.2785, 0.2669, 0.4402], ["Ga", 0.9566, 0.4553, 0.417], ["In", 0.2789, 0.7765, 0.43], ["Ga", 0.5353, 0.028, 0.4207], ["In", 0.7425, 0.251, 0.4309], ["Ga", 0.5076, 0.4927, 0.4395], ["In", 0.7548, 0.7429, 0.4324], ["As", 0.1222, 0.3586, 0.3899], ["As", 0.3913, 0.144, 0.3863], ["As", 0.1231, 0.8599, 0.3823], ["As", 0.3854, 0.6164, 0.3909], ["As", 0.614, 0.3836, 0.3861], ["As", 0.8964, 0.1274, 0.3862], ["As", 0.6129, 0.858, 0.3879], ["As", 0.8896, 0.6285, 0.385], ["Ga", 0.0042, 0.2483, 0.3434], ["In", 0.2554, 0.0072, 0.3456], ["Ga", 0.0007, 0.7471, 0.3408], ["In", 0.2463, 0.4975, 0.3464], ["Ga", 0.5056, 0.2584, 0.3426], ["In", 0.7494, 0.0012, 0.3487], ["Ga", 0.495, 0.7413, 0.3446], ["In", 0.7505, 0.5031, 0.3436], ["As", 0.1151, 0.125, 0.3007], ["As", 0.385, 0.375, 0.3007], ["As", 0.1151, 0.625, 0.3007], ["As", 0.385, 0.875, 0.3007], ["As", 0.6151, 0.125, 0.3007], ["As", 0.885, 0.375, 0.3007], ["As", 0.6151, 0.625, 0.3007], ["As", 0.885, 0.875, 0.3007], ["Ga", 0.0, 0.0, 0.2577], ["In", 0.25, 0.25, 0.2577], ["Ga", 0.0, 0.5, 0.2577], ["In", 0.25, 0.75, 0.2577], ["Ga", 0.5, 0.0, 0.2577], ["In", 0.75, 0.25, 0.2577], ["Ga", 0.5, 0.5, 0.2577], ["In", 0.75, 0.75, 0.2577], ["As", 0.1151, 0.375, 0.2148], ["As", 0.385, 0.125, 0.2148], ["As", 0.1151, 0.875, 0.2148], ["As", 0.385, 0.625, 0.2148], ["As", 0.6151, 0.375, 0.2148], ["As", 0.885, 0.125, 0.2148], ["As", 0.6151, 0.875, 0.2148], ["As", 0.885, 0.625, 0.2148], ["Ga", 0.0, 0.25, 0.1718], ["In", 0.25, 0.0, 0.1718], ["Ga", 0.0, 0.75, 0.1718], ["In", 0.25, 0.5, 0.1718], ["Ga", 0.5, 0.25, 0.1718], ["In", 0.75, 0.0, 0.1718], ["Ga", 0.5, 0.75, 0.1718], ["In", 0.75, 0.5, 0.1718], ["As", 0.1151, 0.125, 0.1289], ["As", 0.385, 0.375, 0.1289], ["As", 0.1151, 0.625, 0.1289], ["As", 0.385, 0.875, 0.1289], ["As", 0.6151, 0.125, 0.1289], ["As", 0.885, 0.375, 0.1289], ["As", 0.6151, 0.625, 0.1289], ["As", 0.885, 0.875, 0.1289], ["Ga", 0.9985, 0.0033, 0.0857], ["In", 0.2326, 0.2316, 0.074], ["Ga", 0.9978, 0.5036, 0.0883], ["In", 0.2507, 0.7505, 0.0851], ["Ga", 0.503, 0.9962, 0.0858], ["In", 0.7526, 0.2483, 0.0859], ["Ga", 0.494, 0.5094, 0.0886], ["In", 0.7382, 0.7609, 0.0855], ["As", 0.1076, 0.3939, 0.0418], ["As", 0.3939, 0.1125, 0.0412], ["As", 0.1366, 0.9011, 0.0465], ["As", 0.3898, 0.6367, 0.0383], ["As", 0.6141, 0.3878, 0.05], ["As", 0.8799, 0.1235, 0.0397], ["As", 0.5989, 0.8715, 0.038], ["As", 0.8818, 0.63, 0.048], ["Ga", 0.0246, 0.2372, 0.0032], ["In", 0.2454, 0.0292, 0.9875], ["Ga", 0.0151, 0.7604, 0.0188], ["In", 0.2902, 0.4623, 0.0064], ["Ga", 0.5037, 0.2589, 0.009], ["In", 0.7141, 0.0256, 0.9989], ["Ga", 0.4223, 0.8014, 0.9893], ["In", 0.7561, 0.498, 0.007], ["O", 0.2921, 0.9892, 0.5906], ["O", 0.0116, 0.1301, 0.9013], ["O", 0.2923, 0.4259, 0.4674], ["O", 0.1898, 0.6709, 0.7711], ["O", 0.1952, 0.8417, 0.8196], ["O", 0.4689, 0.8844, 0.622], ["O", 0.5713, 0.1159, 0.6967], ["O", 0.797, 0.1951, 0.9279], ["O", 0.6504, 0.5821, 0.5965], ["Si", 0.2244, 0.702, 0.5194], ["Si", 0.5829, 0.9278, 0.5108], ["O", 0.5391, 0.3337, 0.797], ["O", 0.8764, 0.2797, 0.7234], ["O", 0.7329, 0.3196, 0.8373], ["Si", 0.9429, 0.8381, 0.9451], ["Si", 0.2362, 0.439, 0.5107], ["O", 0.011, 0.9672, 0.8097], ["O", 0.6983, 0.4599, 0.52], ["Si", 0.8343, 0.9433, 0.4849], ["Ge", 0.8456, 0.1973, 0.764], ["Si", 0.4251, 0.358, 0.572], ["O", 0.7664, 0.172, 0.6691], ["Si", 0.1474, 0.4313, 0.6808], ["O", 0.8014, 0.8869, 0.7932], ["O", 0.887, 0.0613, 0.7534], ["Si", 0.5162, 0.5858, 0.5915], ["Ge", 0.511, 0.6766, 0.817], ["Si", 0.7806, 0.6264, 0.5931], ["O", 0.0433, 0.6226, 0.8639], ["O", 0.25, 0.7761, 0.5582], ["O", 0.1966, 0.5693, 0.5228], ["Si", 0.9311, 0.232, 0.9168], ["Si", 0.7562, 0.9243, 0.9002], ["O", 0.9165, 0.2525, 0.529], ["Si", 0.272, 0.3507, 0.8737], ["Si", 0.6852, 0.0274, 0.5863], ["Si", 0.8704, 0.3316, 0.8368], ["Si", 0.6158, 0.3538, 0.5109], ["O", 0.9258, 0.8779, 0.5122], ["Si", 0.1178, 0.1821, 0.6825], ["O", 0.9199, 0.859, 0.9906], ["O", 0.7732, 0.3792, 0.9667], ["O", 0.9923, 0.2844, 0.9547], ["Si", 0.6371, 0.2488, 0.8126], ["Ge", 0.9161, 0.5825, 0.8426], ["O", 0.3384, 0.3731, 0.8324], ["O", 0.3388, 0.705, 0.491], ["Ge", 0.5848, 0.0064, 0.8434], ["O", 0.372, 0.2676, 0.6022], ["O", 0.9892, 0.1519, 0.6704], ["O", 0.1206, 0.363, 0.511], ["O", 0.4541, 0.9513, 0.9677], ["O", 0.8143, 0.5749, 0.8796], ["O", 0.5239, 0.8066, 0.5121], ["O", 0.008, 0.6653, 0.7195], ["O", 0.8885, 0.34, 0.6477], ["Si", 0.5413, 0.6505, 0.9136], ["O", 0.7857, 0.617, 0.4706], ["Si", 0.7716, 0.7522, 0.7871], ["Si", 0.7601, 0.8405, 0.6459], ["Si", 0.355, 0.9565, 0.6307], ["O", 0.6704, 0.6358, 0.9311], ["Si", 0.1462, 0.9695, 0.8186], ["Si", 0.4923, 0.4075, 0.9093], ["O", 0.3397, 0.9359, 0.4414], ["O", 0.757, 0.9259, 0.6043], ["O", 0.0499, 0.4864, 0.653], ["Si", 0.7012, 0.2754, 0.9493], ["O", 0.2761, 0.8149, 0.969], ["O", 0.4989, 0.7692, 0.9364], ["Si", 0.3601, 0.0136, 0.4796], ["O", 0.6187, 0.0915, 0.6211], ["O", 0.4046, 0.3529, 0.9852], ["O", 0.7055, 0.8993, 0.4911], ["Si", 0.3106, 0.2835, 0.6444], ["O", 0.9196, 0.2395, 0.806], ["O", 0.3953, 0.7564, 0.8006], ["O", 0.5714, 0.1576, 0.8401], ["Si", 0.4377, 0.136, 0.6934], ["O", 0.7009, 0.1929, 0.7755], ["O", 0.6413, 0.7229, 0.7991], ["O", 0.6678, 0.098, 0.4249], ["O", 0.4756, 0.6176, 0.5465], ["O", 0.7976, 0.6451, 0.5463], ["O", 0.2571, 0.4086, 0.6526], ["O", 0.7174, 0.9547, 0.6743], ["O", 0.8637, 0.3694, 0.4435], ["Si", 0.4741, 0.6821, 0.5053], ["Si", 0.6691, 0.0779, 0.6659], ["O", 0.3153, 0.1405, 0.479], ["Si", 0.1725, 0.593, 0.8764], ["O", 0.766, 0.1184, 0.5628], ["O", 0.1616, 0.0895, 0.7135], ["O", 0.1495, 0.1554, 0.0163], ["Si", 0.9097, 0.7636, 0.7178], ["O", 0.3697, 0.3474, 0.9074], ["Si", 0.0605, 0.8967, 0.5037], ["O", 0.5301, 0.435, 0.8649], ["O", 0.077, 0.8351, 0.9345], ["O", 0.6386, 0.7699, 0.6553], ["O", 0.8852, 0.7143, 0.9351], ["Si", 0.2992, 0.8185, 0.6939], ["O", 0.2804, 0.9021, 0.7308], ["O", 0.1982, 0.2372, 0.8762], ["Si", 0.9174, 0.9458, 0.776], ["O", 0.6635, 0.9357, 0.9382], ["O", 0.1686, 0.5113, 0.718], ["O", 0.8629, 0.5242, 0.6073], ["O", 0.2051, 0.1926, 0.6458], ["O", 0.5274, 0.6796, 0.8683], ["O", 0.4319, 0.7822, 0.6891], ["O", 0.595, 0.9875, 0.5521], ["O", 0.5409, 0.3729, 0.4721], ["Si", 0.7815, 0.679, 0.9071], ["O", 0.8791, 0.9365, 0.9201], ["O", 0.0749, 0.98, 0.4669], ["O", 0.2581, 0.6385, 0.8432], ["O", 0.3256, 0.396, 0.5425], ["O", 0.5343, 0.6194, 0.4695], ["Si", 0.5242, 0.9131, 0.9296], ["O", 0.742, 0.7944, 0.8845], ["O", 0.4007, 0.2624, 0.6798], ["O", 0.2157, 0.0412, 0.7858], ["O", 0.465, 0.4618, 0.5988], ["O", 0.6357, 0.1893, 0.9811], ["O", 0.4784, 0.5364, 0.9289], ["O", 0.8404, 0.079, 0.4907], ["Si", 0.8813, 0.2359, 0.678], ["Si", 0.466, 0.42, 0.8232], ["Si", 0.8072, 0.1753, 0.5231], ["O", 0.1132, 0.3102, 0.7003], ["O", 0.7979, 0.719, 0.7422], ["O", 0.1666, 0.0236, 0.8607], ["O", 0.5353, 0.3153, 0.5469], ["Si", 0.1494, 0.1175, 0.8944], ["Si", 0.9545, 0.4367, 0.6237], ["O", 0.129, 0.7738, 0.494], ["O", 0.2061, 0.6557, 0.9173], ["O", 0.7246, 0.0125, 0.8673], ["O", 0.9189, 0.3209, 0.8807], ["Si", 0.2594, 0.7277, 0.8069], ["O", 0.4726, 0.5417, 0.8015], ["O", 0.1061, 0.6731, 0.9862], ["O", 0.4606, 0.6678, 0.6234], ["O", 0.4986, 0.9616, 0.8874], ["O", 0.3761, 0.1034, 0.7343], ["O", 0.5922, 0.3285, 0.9266], ["Si", 0.5061, 0.775, 0.6488], ["O", 0.3889, 0.0596, 0.6581], ["O", 0.9232, 0.4904, 0.5137], ["O", 0.8689, 0.689, 0.8128], ["O", 0.9139, 0.4531, 0.8197], ["O", 0.8625, 0.9004, 0.4404], ["Si", 0.1689, 0.7424, 0.9517], ["O", 0.8104, 0.7365, 0.616], ["O", 0.8683, 0.8105, 0.6769], ["O", 0.5065, 0.0094, 0.4804], ["O", 0.3274, 0.9457, 0.5183], ["Si", 0.7992, 0.5536, 0.5116], ["Ge", 0.9916, 0.3774, 0.5359], ["Si", 0.1414, 0.6423, 0.7277], ["O", 0.9711, 0.8627, 0.7437], ["O", 0.0214, 0.3871, 0.5853], ["Si", 0.2467, 0.9166, 0.5548], ["O", 0.2153, 0.0818, 0.9331], ["O", 0.1177, 0.9477, 0.5428], ["O", 0.704, 0.2462, 0.5007], ["Si", 0.2582, 0.0347, 0.7412], ["O", 0.1892, 0.4583, 0.882], ["O", 0.2171, 0.7123, 0.6972], ["O", 0.2624, 0.8813, 0.6539]]}, "definitions": "The barrier for holes is the channel's valence edge less the insulator's, and that for electrons is the insulator's conduction edge less the channel's. By our own rule, the glass's valence edge passes over one filled level for every 20 anions, which in oxides usually puts it 0.2 to 0.7 eV under the highest, and with nitrogen can put it further. Its conduction edge passes over up to as many empty levels that are spread over fewer than ten atoms.", "run_times": ["r²SCAN and HSE06 on the channel's crystal in our DFT code (8 atoms): 279 s on 16 vCPUs (AMD EPYC).", "melt, quench and vibrations of the glass with PET-MAD, 6 runs (117 atoms): 914 to 1,904 s each on 4 vCPUs (AMD EPYC, Intel Xeon).", "r²SCAN relaxation of the glass in our DFT code, 6 runs (117 atoms): 102 to 720 s each on 16 vCPUs (AMD EPYC, Intel Xeon).", "levels of the glass in our DFT code, once with HSE06 and twice with dielectric-dependent PBE0, 6 runs (117 atoms): 226 to 558 s each on 16 vCPUs (AMD EPYC, Intel Xeon).", "melt and quench of the insulator on the channel with PET-MAD, 10 runs (259 atoms): 670 to 1,836 s each on 16 vCPUs (AMD EPYC, Intel Xeon).", "r²SCAN relaxation of the stack in our DFT code, 10 runs (259 atoms): 249 to 526 s each on 16 vCPUs (AMD EPYC, Intel Xeon)."]}